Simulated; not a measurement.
{"property": "core-level binding energies and their shifts (XPS)", "surface": "hydroxylated monoclinic HfO₂(-111), with 2.3 terminal OH and 2.3 bridging OH per nm²", "species": "Ru(chd)(CO)3 (tricarbonyl(1,3-cyclohexadiene)ruthenium), adsorbed whole. 2 of its O are each bonded to 1 Hf of the surface.", "structure_from": "r²SCAN+rVV10 in our DFT code relaxed it, after a search with a learned potential. It's the lowest structure found in which the adsorbate stays whole, and its reactions, which may lead lower, weren't searched for. In that functional it lies at -1.07 eV from the clean slab and the free adsorbate.", "series": ["Core levels after adsorption of compounds of Ru on hydroxylated monoclinic HfO₂(-111), with 2.3 terminal OH and 2.3 bridging OH per nm², changing the ligands", "Core levels after adsorption of Ru(chd)(CO)3 on hydroxylated crystalline oxides, changing the oxide", "Core levels after adsorption of Ru(chd)(CO)3 on the metals, nitrides and oxides that meet in selective deposition, changing the surface"], "slab": "The slab was cut from the bulk crystal, with 3 trilayers, of which the lowest is held. Water was split on it, at places that were sought with the learned potential PET-MAD and ranked in r²SCAN+rVV10. Its back has the same ending, which is held too. Here its cell has 20 H, 81 O, 36 Hf, Ru and 9 C in all, on 1.31 nm², which makes 0.76 of the added species per nm². A terminal OH can lean over to bridge two Hf at almost no change of energy, so an adsorbate can move it. On the like face of ZrO₂ every OH is bridging.", "definition": "A binding energy is the energy that takes one electron out of that atom's core shell, with the other electrons relaxed and the nuclei held, as in the main line of an X-ray photoelectron spectrum (XPS). It counts from the clean face's vacuum level, with the substrate's own lines held where they are on the clean face, as spectra are aligned in practice. A measured spectrum counts from the sample's Fermi level, and so lies several eV lower, so it's the distances between the lines here, the substrate's included, that compare with one. A shift is this line less the other, so that a positive one is a higher binding energy. Its initial-state part is the change in the depth of the shell's Kohn–Sham level without a hole, and its final-state part is the rest, which is negative where the hole is better screened. Satellites, multiplets and vibrations are left out.", "method": "Plane-wave PAW DFT in VASP 6.6.1, in r²SCAN, HSE06 and PBEsol, all on that one structure, with a cutoff of 450 eV, real-space projectors, Gaussian smearing of 0.05 eV, the Γ point, and the Coulomb kernel cut off across the vacuum. The PAW files are H, O, Hf_sv_GW, Ru and C. Each energy is the difference of two self-consistent total energies, with and without the hole (ΔSCF). The hole is spherical and has no spin, and the rest of the core is frozen. The runs have no spin. The electron leaves the slab. Our own classical correction turns the thin slab, with a hole in every cell, into a thick solid with one hole. It treats the hole as a charge in a layered dielectric (after Komsa and Pasquarello, Phys. Rev. Lett. 110, 095505, 2013), whose permittivity is the slab's own answer to a field in r²SCAN. With a hole the bands' fillings are held, with few or no empty bands, so VASP's warnings of too few bands and of their order are expected. The energy is minimised until a step gains under 3 meV, or for at most 16 steps (twice, if those still gain over 30), in PBEsol from the ground state's orbitals, and then in each other functional from the last one's. That aims at the state which grows out of the ground state, though where the hole pulls an empty level down, electrons can drift into it. Charges are Bader's, from critic2, and count the hole's own. They're only a rough guide to a shift, since a hole makes its atom's basin swell, and the border between two atoms of one element moves easily. So a species' gain of Bader electrons overstates what the hole draws from the slab, most of all where its atom is bonded to the surface. A bond here is a distance within about 0.4 Å of the sum of two covalent radii.", "scale": "The calculation gives only differences, so each functional is made to match one measured line of each element, which no shift depends on: Ru 3d5/2 at 280 eV from the Fermi level in ruthenium (as given by the X-Ray Data Booklet), with HSE06 made to match r²SCAN on RuCp2 gas instead; O 1s at 539.9 eV in H2O gas (as given by Ozaki et al., 2016); C 1s at 290.84 eV in CH4 gas (as given by Wang and Chong, 2025); Hf 4f7/2 at 14.2 eV from the Fermi level in hafnium (as given by the X-Ray Data Booklet), with HSE06 made to match r²SCAN on HfCl4 gas instead. ", "known_errors": "Our lab check was on OH, water and small molecules on oxides, half of them on TiO₂. r²SCAN missed 14 measured shifts between two lines of one element in one sample by 0.30 eV on average, or 11% of their mean size (HSE06 by 0.31 eV and PBEsol by 0.29 eV), and by 1.1 at most, and had the right sign in 14 of the 14 of 0.2 eV or more. It missed 4 distances between lines of unlike elements by 0.34 eV on average, or 0.16% (HSE06 by 0.26 eV and PBEsol by 0.53 eV), and by 0.5 at most. That met our own marks. It had no case like this one, with such a species on this sort of substrate, so these values' errors may be larger. A transition metal's own line in a compound is less sure: r²SCAN missed 6 measured shifts of Ti, Cr, Fe and Co between gases by 0.45 eV on average, or 18% (HSE06 by 0.30 eV). The scale of Ru and Hf is set in a metallic crystal, and carries over to other materials less well. On such scales r²SCAN's binding energies of gases were off from measurements by -0.1 to +0.1 eV for Sn, -1.2 to -0.3 eV for Ti, -1.1 to -0.3 eV for Cr, +0.3 to +0.4 eV for Fe and +0.2 to +0.9 eV for Co (at most 0.3%), and no other element was tested. A distance between such a line and another element's has that error too, and shifts between like compounds should be surer. On the molecules by which we chose the PAW files, r²SCAN's shifts differed on average from those of all-electron PySCF, whose whole core relaxes, by 0.34 eV for Ru (5%; 3 molecules; 0.07 eV in the final-state part alone), 0.03 eV for O (2%; 8 molecules; 0.05 eV in the final-state part alone), 0.05 eV for C (1%; 10 molecules; 0.03 eV in the final-state part alone) and 0.04 eV for Hf (2%; 3 molecules; 0.25 eV in the final-state part alone). In tests on a few insulators and semiconductors, a line moved by 0.03 eV on average and 0.16 at most with the holes twice as far apart, at the same coverage (21 holes, in PBEsol); by 0.03 eV on average and 0.10 at most with a thicker slab (9 holes, in PBEsol); by 0.01 eV on average and 0.08 at most with a finer k-mesh (15 holes, in PBEsol); by 0.03 eV on average and 0.13 at most with a cutoff of 600 eV and exact projectors (9 holes, in r²SCAN). Between our thin slabs of one compound, the distance of the substrate's own lines from each other varies by up to about 0.4 eV (0.7 in SrTiO₃). No shift of a surface species from a free molecule was checked against measurements, and such a one also has the error of the face's vacuum level. The lines are for this coverage, and include the field of the species in the other cells. In three PBEsol tests outside metals, a quarter of the coverage moved a line by 0.14 to 0.37 eV, or 14 to 27% of the species' change to the vacuum level. A line also depends on its structure: bonds 0.02 Å shorter moved one molecule's Hf 4f by 0.22 eV.", "substrate": {"about": "Its own lines are of a hole on one atom near the clean slab's middle, which is only 5 Å under its outermost atoms, moved by their initial-state shifts to the mean of that element's atoms there.", "binding_energy_eV": {"Hf 4f7/2": {"r²SCAN": 21.33, "HSE06": 21.31, "PBEsol": 20.97}, "O 1s": {"r²SCAN": 535.2, "HSE06": 535.2, "PBEsol": 535.35}}, "standard_deviation_of_those_atoms'_levels_in_r²SCAN_eV": {"Hf": 0.05, "O": 0.21}, "electronic_permittivity_in_the_slab's_middle_in_r²SCAN": 4.5, "change_of_the_vacuum_level_from_the_clean_face's_in_r²SCAN_eV": -0.66}, "lines": [{"line": "Ru 3d5/2", "atom": "Ru1", "which_is": "Ru in Ru(chd)(CO)3, bonded to 7 C", "atoms_like_it_with_itself": 1, "bond_lengths_ang": {"C": "1.89 to 2.23"}, "height_over_the_clean_face's_outermost_heavy_atom_ang": 2.5, "binding_energy_eV": {"r²SCAN": 287.24, "HSE06": 287.09, "PBEsol": 286.99}, "shifts": [{"from": "free Ru(chd)(CO)3's Ru bonded to 7 C", "eV": {"r²SCAN": -0.17, "HSE06": -0.18, "PBEsol": -0.24}, "initial-state_part_in_r²SCAN_eV": 0.78, "final-state_part_in_r²SCAN_eV": -0.95}], "in_r²SCAN": {"bader_charge_without_and_with_the_hole_e": [0.76, 0.37], "species'_gain_of_bader_electrons_with_the_hole": 0.09, "correction_for_the_hole's_images_already_included_eV": 3.03}}, {"line": "O 1s", "atom": "O2", "which_is": "O in Ru(chd)(CO)3, bonded to C, and to Hf of the surface", "atoms_like_it_with_itself": 2, "bond_lengths_ang": {"C": [1.15], "surface Hf": [2.54]}, "height_over_the_clean_face's_outermost_heavy_atom_ang": 0.6, "binding_energy_eV": {"r²SCAN": 539.03, "HSE06": 539.07, "PBEsol": 538.96}, "shifts": [{"from": "the substrate's own line", "eV": {"r²SCAN": 3.82, "HSE06": 3.87, "PBEsol": 3.62}, "initial-state_part_in_r²SCAN_eV": 3.17, "final-state_part_in_r²SCAN_eV": 0.65}, {"from": "free Ru(chd)(CO)3's O bonded to C", "eV": {"r²SCAN": -0.15, "HSE06": -0.18, "PBEsol": -0.23}, "initial-state_part_in_r²SCAN_eV": 0.93, "final-state_part_in_r²SCAN_eV": -1.08}], "in_r²SCAN": {"bader_charge_without_and_with_the_hole_e": [-1.21, -0.74], "species'_gain_of_bader_electrons_with_the_hole": 0.1, "range_of_the_like_atoms'_initial-state_shifts_from_this_one_eV": [0.0, 0.11], "correction_for_the_hole's_images_already_included_eV": 2.93}}, {"line": "C 1s", "atom": "C3", "which_is": "C in Ru(chd)(CO)3, bonded to O and Ru", "atoms_like_it_with_itself": 3, "bond_lengths_ang": {"O": [1.15], "Ru": [1.9]}, "height_over_the_clean_face's_outermost_heavy_atom_ang": 1.3, "doubt": "Its energy was slow to settle, probably as electrons drifted into a level that the hole pulls down. So every functional's value may include some or all of that transfer, and a measured line may be split, or lie higher. ", "binding_energy_eV": {"r²SCAN": 292.83, "HSE06": 293.28, "PBEsol": 292.74}, "shifts": [{"from": "free Ru(chd)(CO)3's C bonded to O and Ru", "eV": {"r²SCAN": -0.22, "HSE06": -0.19, "PBEsol": -0.3}, "initial-state_part_in_r²SCAN_eV": 0.99, "final-state_part_in_r²SCAN_eV": -1.21}], "in_r²SCAN": {"bader_charge_without_and_with_the_hole_e": [1.0, 0.44], "species'_gain_of_bader_electrons_with_the_hole": 0.13, "range_of_the_like_atoms'_initial-state_shifts_from_this_one_eV": [-0.22, 0.04], "correction_for_the_hole's_images_already_included_eV": 2.97}}, {"line": "O 1s", "atom": "O4", "which_is": "O in Ru(chd)(CO)3, bonded to C", "atoms_like_it_with_itself": 1, "bond_lengths_ang": {"C": [1.14]}, "height_over_the_clean_face's_outermost_heavy_atom_ang": 4.5, "binding_energy_eV": {"r²SCAN": 539.1, "HSE06": 539.15, "PBEsol": 539.04}, "shifts": [{"from": "the substrate's own line", "eV": {"r²SCAN": 3.89, "HSE06": 3.95, "PBEsol": 3.7}, "initial-state_part_in_r²SCAN_eV": 3.0, "final-state_part_in_r²SCAN_eV": 0.89}, {"from": "free Ru(chd)(CO)3's O bonded to C", "eV": {"r²SCAN": -0.1, "HSE06": -0.12, "PBEsol": -0.16}, "initial-state_part_in_r²SCAN_eV": 0.74, "final-state_part_in_r²SCAN_eV": -0.84}], "in_r²SCAN": {"bader_charge_without_and_with_the_hole_e": [-1.15, -0.69], "species'_gain_of_bader_electrons_with_the_hole": 0.08, "correction_for_the_hole's_images_already_included_eV": 3.1}}, {"line": "C 1s", "atom": "C5", "which_is": "C in Ru(chd)(CO)3, bonded to H, 2 C and Ru", "atoms_like_it_with_itself": 4, "bond_lengths_ang": {"H": [1.09], "C": [1.43, 1.51], "Ru": [2.23]}, "height_over_the_clean_face's_outermost_heavy_atom_ang": 3.7, "binding_energy_eV": {"r²SCAN": 289.95, "HSE06": 289.95, "PBEsol": 290.05}, "shifts": [{"from": "free Ru(chd)(CO)3's C bonded to H, 2 C and Ru (the one at 290.13 eV in r²SCAN, 1.43, 1.51 and 2.22 Å from its heavy neighbours)", "eV": {"r²SCAN": -0.19, "HSE06": -0.19, "PBEsol": -0.25}, "initial-state_part_in_r²SCAN_eV": 0.68, "final-state_part_in_r²SCAN_eV": -0.87}], "in_r²SCAN": {"bader_charge_without_and_with_the_hole_e": [-0.15, -1.14], "species'_gain_of_bader_electrons_with_the_hole": 0.07, "range_of_the_like_atoms'_initial-state_shifts_from_this_one_eV": [-0.05, 0.35], "correction_for_the_hole's_images_already_included_eV": 3.09}}, {"line": "C 1s", "atom": "C6", "which_is": "C in Ru(chd)(CO)3, bonded to 2 H and 2 C", "atoms_like_it_with_itself": 2, "bond_lengths_ang": {"H": [1.09, 1.1], "C": [1.51, 1.54]}, "height_over_the_clean_face's_outermost_heavy_atom_ang": 5.1, "binding_energy_eV": {"r²SCAN": 290.48, "HSE06": 290.46, "PBEsol": 290.48}, "shifts": [{"from": "free Ru(chd)(CO)3's C bonded to 2 H and 2 C", "eV": {"r²SCAN": -0.12, "HSE06": -0.13, "PBEsol": -0.18}, "initial-state_part_in_r²SCAN_eV": 0.62, "final-state_part_in_r²SCAN_eV": -0.74}], "in_r²SCAN": {"bader_charge_without_and_with_the_hole_e": [0.11, -1.04], "species'_gain_of_bader_electrons_with_the_hole": 0.07, "correction_for_the_hole's_images_already_included_eV": 3.26}}, {"line": "Hf 4f7/2", "atom": "Hf7", "which_is": "surface Hf bonded to 6 O, and to O of the species", "atoms_like_it_with_itself": 2, "bond_lengths_ang": {"O": [2.0, 2.11, 2.12, 2.13, 2.18, 2.24], "species O": [2.54]}, "height_over_the_clean_face's_outermost_heavy_atom_ang": -1.9, "binding_energy_eV": {"r²SCAN": 21.53, "HSE06": 21.54, "PBEsol": 21.17}, "shifts": [{"from": "the substrate's own line", "eV": {"r²SCAN": 0.21, "HSE06": 0.24, "PBEsol": 0.2}, "initial-state_part_in_r²SCAN_eV": 0.18, "final-state_part_in_r²SCAN_eV": 0.03}], "in_r²SCAN": {"bader_charge_without_and_with_the_hole_e": [2.65, 2.79], "range_of_the_like_atoms'_initial-state_shifts_from_this_one_eV": [0.0, 0.07], "correction_for_the_hole's_images_already_included_eV": 2.5}}], "agreement_of_the_functionals": {"shifts_whose_sign_they_agree_on": 8, "shifts_whose_sign_they_disagree_on": 0, "other_shifts_within_0.1_eV_of_zero_in_one_or_more": 1, "their_mean_span": "0.11 eV, or 11% of the shifts' mean size"}, "clean_face's_top_atoms'_binding_energies_in_r²SCAN_eV": ["O bonded to H and Hf, 0.0 Å deep: 535.96", "Hf bonded to 7 O, 1.9 Å deep: 21.28", "Hf bonded to 7 O, 2.2 Å deep: 21.59", "O bonded to H and 2 Hf, 0.6 Å deep: 536.22", "O bonded to 3 Hf, 1.3 Å deep: 534.75", "O bonded to 3 Hf, 1.2 Å deep: 535.15", "Hf bonded to 6 O, 1.9 Å deep: 21.52", "O bonded to 4 Hf, 2.8 Å deep: 535.51", "O bonded to 3 Hf, 2.0 Å deep: 534.75", "O bonded to 3 Hf, 1.7 Å deep: 535.11", "O bonded to 3 Hf, 3.2 Å deep: 535.19"], "structure": {"about": "In Å, with z along the outward normal. The atoms with lines are numbered, and the rest of the species and the slab's nearest atoms follow.", "cell_ang": [[11.87, 0.0, 0.0], [-4.945, 11.033, 0.0], [0.0, 0.0, 27.0]], "atoms": ["Ru1 0.00 0.00 0.00", "O2 -2.22 -0.98 -1.85", "C3 -1.33 -0.65 -1.20", "O4 0.11 -2.32 1.99", "C5 -1.47 1.17 1.21", "C6 0.56 1.48 2.66", "Hf7 -2.77 -0.96 -4.33", "C -0.97 1.32 2.63", "C 1.14 1.43 1.27", "C 0.49 2.13 0.20", "C -0.92 1.99 0.17", "H -1.46 2.19 3.08", "H -1.28 0.46 3.22", "H 0.83 2.44 3.12", "H 1.01 0.70 3.27", "H 2.23 1.39 1.22", "H 1.01 2.63 -0.61", "H -1.50 2.36 -0.67", "H -2.52 0.91 1.11", "C 0.07 -1.48 1.22", "C 1.48 -0.45 -1.09", "O 2.42 -0.73 -1.71", "O -2.71 -1.17 -6.32", "O -0.74 -0.40 -4.22", "O -4.01 -2.54 -3.64", "O -1.66 -2.78 -4.43", "O -3.20 1.10 -3.79", "O -4.83 -0.51 -5.09", "H 1.55 4.51 -1.98", "H -0.06 2.99 -2.74", "Hf 3.34 -0.70 -4.09", "O -0.59 2.23 -3.10", "O 0.72 4.51 -2.46", "H 0.93 -2.99 -2.02", "O 2.25 1.23 -3.64", "O 2.40 -2.64 -3.85", "O 0.09 -2.86 -2.48", "H -4.71 0.77 -1.95", "O 5.05 -1.48 -3.09", "H 5.56 -0.73 -2.68", "Hf 0.34 -2.25 -4.43", "Hf -4.50 -0.38 -7.19", "Hf -5.80 -2.49 -4.69", "Hf -2.92 -4.38 -4.16", "Hf -5.28 1.43 -4.38"]}, "run_times": ["the ground state of a slab in VASP, in PBEsol and then r²SCAN and then HSE06, with its answer to a field (147 atoms): 3,940 s on 16 vCPUs (Intel Xeon).", "a core hole of a slab in VASP, in PBEsol and then r²SCAN and then HSE06, 7 runs (147 atoms): 2,534 to 3,126 s each on 16 vCPUs (AMD EPYC, Intel Xeon)."]}